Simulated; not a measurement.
{"formula": "Na2MoO4", "space_group": "Fd-3m", "property": "relaxed structure and ground state", "method": {"name": "PBE+D3", "program": "dft", "in_general": "The crystal is relaxed with density functional theory in a plane-wave PAW code, using PBE+D3, with spin. That is PBE, a GGA functional, with the D3(BJ) correction for dispersion forces. DFT starts from a learned potential's guess (PET-MAD or PET-OMat) where that lies near the starting structure, and from the starting structure too where the guess goes far. A few collinear magnetic orders are tried wherever a moment survives, and the relaxation keeps the starting symmetry unless such an order lowers it. All this is at 0 K, for perfectly ordered crystals, without zero-point energy, spin–orbit coupling or a Hubbard U."}, "values": {"volume_Å3_per_atom": 13.43, "density_g_per_cm3": 3.64, "formation_energy_eV_per_atom": -2.11, "band_gap_eV": 4.39, "least_direct_gap_eV": 4.41, "magnetic_order": "none"}, "structure": {"origin_choice": 2, "cell": {"a": 9.094}, "sites": [["Na", "16c", 0, 0, 0], ["Mo", "8b", 0.375, 0.375, 0.375], ["O", "32e", 0.2619, 0.2619, 0.2619]], "relaxed_in": "PBE+D3", "starting_structure": "a measured one from the Crystallography Open Database", "before_relaxation": {"space_group": "Fd-3m", "origin_choice": 2, "cell": {"a": 9.109}, "sites": [["Na", "16c", 0, 0, 0], ["Mo", "8b", 0.375, 0.375, 0.375], ["O", "32e", 0.2627, 0.2627, 0.2627]]}}, "measured": ["Measured at 298 K: a = 9.109 Å (Fortes, Acta Crystallographica E, 2015; COD 2240655). The relaxed volume is 0.5% smaller. In the measured cell, the relaxed fractional coordinates put every atom within 0.02 Å of its measured place."], "notes_on_the_results": {"notes": ["Relaxed Na₂MoO₄: space group Fd-3m, 14 atoms in the primitive cell, 13.43 Å³ per atom, 3.64 g/cm³", "Neighbours: Na has 6 O at 2.39 Å [NaO₆ octahedron, angles 85 to 95°]. Mo has 4 O at 1.78 Å [MoO₄ tetrahedron]. O has 1 Mo at 1.78 Å and 3 Na at 2.39 Å. The shortest Na–Na distance is 3.22 Å, Na–Mo 3.77 Å and Mo–Mo 3.94 Å.", "Formation energy: −2.110 eV per atom, from bcc Na (space group Im-3m), bcc Mo (space group Im-3m) and O₂ molecules.", "Magnetism: no moments survive from a start with parallel spins.", "Band gap (PBE+D3): 4.39 eV, indirect, from Γ to a point near k = (0.49, 0, 0). The least direct gap is 4.41 eV, at Γ. Here k is in the reciprocal axes of the conventional cell."]}, "run_times": {"this_calculation": ["PBE+D3 single point, 2 runs (14 atoms): 3 s (4×4×4 k-mesh, spin-polarised) and 3 s (6×6×6 k-mesh) on 4 vCPUs.", "PBE+D3 relaxation (14 atoms, 4×4×4 k-mesh, 4 steps): 4 s on 4 vCPUs (AMD EPYC).", "PBE+D3 single point with band energies, 2 runs (14 atoms, 4×4×4 k-mesh): 2 s (bands at 8 k-points) and 3 s (bands at 33 k-points) on 4 vCPUs (AMD EPYC).", "s-dftd3, D3 dispersion energies at several volumes (14 atoms): 1 s on 4 vCPUs (AMD EPYC).", "Together these used 64 vCPU-seconds."]}}